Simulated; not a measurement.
{"formula": "MnPd", "space_group": "P4/mmm", "property": "vacancy", "of": {"defect": "Mn vacancy", "charge": 0}, "method": {"name": "r²SCAN supercell, relaxed in a fixed cell", "program": "dft", "known_error": "In 25 pure metals the vacancy's energy was 0.3 eV from the measured one on average and up to 1.1 eV off; no alloy or metallic compound was checked, and of magnetic compounds only two oxides, whose O vacancies were 0.3 and 0.9 eV too high."}, "notes": ["It is in an antiferromagnetic supercell of 64 atoms that repeats every 10.8 Å.", "In the compound the chemical potential of Mn is at most its element's, and wherever it is lower, the vacancy costs less by as much.", "The remaining notes are on the crystal's structure and ground state.", "r²SCAN can give a metal moments that are too large, or that the real one lacks, and can choose the wrong order.", "r²SCAN's large moments on Mn made several metals' volumes over 5% too large in our tests."], "caution": "The crystal's structure or ground state is in some doubt; see the notes after the results.", "values": {"formation_energy_with_its_atom_put_in_its_element_eV": 1.51, "the_same_with_no_atom_moved_eV": 1.57, "element_as": "antiferromagnetic δ-Mn (space group Im-3m, lower in r²SCAN than its usual form)", "change_of_net_moment_muB": 4.9}, "structure": {"cell": {"a": 2.847, "c": 3.626}, "sites": [["Mn", "1a", 0, 0, 0], ["Pd", "1d", 0.5, 0.5, 0.5]], "relaxed_in": "r²SCAN", "starting_structure": "a calculated one from the Materials Project"}, "ground_state": {"method": "r²SCAN", "program": "dft", "energy_above_hull_meV_per_atom": 0, "magnetic_order": "antiferromagnetic"}, "notes_on_the_results": {"notes": ["Relaxing moves the nearest atoms: 8 Pd by under 0.01 Å on average; 4 Mn by 0.08 Å inwards on average.", "The final run's finer k-points raised the vacancy's energy by 0.19 eV, which is included. A learned potential (PET-OMat) gave DFT its first guess, and found no other low minimum by pushing the atoms around this vacancy.", "The remaining notes are on the crystal's structure and ground state.", "The crystal's relaxation began in space group Pm-3m with 2 atoms in the primitive cell, and didn't keep that symmetry.", "Against the structure on which the magnetic orders were first compared, the lowest one's relaxation strains the crystal by up to 15.3%."]}, "run_times": {"this_property": ["The learned potential PET-OMat, relaxations of a supercell with a vacancy (63 atoms, 1 defect position): 32 s on 16 vCPUs (AMD EPYC).", "r²SCAN relaxation in a fixed cell, 2 runs (16 k-points, spin-polarised, 4 steps): 50 s (64 atoms) and 56 s (63 atoms) on 16 vCPUs (AMD EPYC).", "r²SCAN single point, 2 runs (4 atoms, spin-polarised): 7 s (256 k-points) and 18 s (2,304 k-points) on 4 vCPUs (AMD EPYC).", "r²SCAN single point, 2 runs (63 atoms, spin-polarised): 33 s (16 k-points) and 2.1 min (144 k-points) on 16 vCPUs (AMD EPYC).", "Together these used 81 vCPU-minutes.", "Its runs, timed or not, include those on the perfect crystal, but not any shared ones behind its element's energy."]}}